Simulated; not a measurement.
{"formula": "Co3RuAl4", "space_group": "P4/mmm", "property": "magnetocrystalline anisotropy and orbital moments", "method": {"name": "r²SCAN with spin–orbit coupling, in the projected form, by second variation, summed by tetrahedra", "program": "dft", "known_error": "On 20 ferromagnetic metals in our tests, given their measured structures and orders, it had the measured easy direction for 16 and the anisotropy constant within a factor of two for 10, but another order can reverse its sign. r²SCAN has no unique form for spins that can tilt. On 60 random magnets with small cells, in the DFT code but with smearing, older PAW data and coarser k-meshes, the spin–orbit part in its multicollinear form, which we trust less, differed from the projected form's by a median of 21%, and had the other sign for 6. In the projected form, second variation came within 10% of self-consistent runs for 56 of the 58 of those that had both."}, "notes": ["The anisotropy is for 0 K, and includes the dipolar energy. We haven't tested the orbital moments against measurements.", "The remaining notes are on the crystal's structure and ground state.", "r²SCAN puts the magnetic metals Cr, Fe and Co too low in energy beside many of their compounds, so one that has been made can seem unstable, most of all where that element is among its competing phases.", "r²SCAN can give a metal moments that are too large, or that the real one lacks, and can choose the wrong order."], "caution": "The crystal's structure or ground state is in some doubt; see the notes after the results.", "values": {"anisotropy_constant_MJ_per_m3": 0.17, "anisotropy_energy_meV_per_magnetic_atom": 0.034, "easy_axis": "a", "direction_is_clear_of_the_k_point_error": true, "orbital_moments_μB": {"spins along a": {"Co1": 0.027, "Co2": 0.024, "Ru": 0.008}, "spins along b": {"Co1": 0.03, "Co2": 0.024, "Ru": 0.01}}}, "structure": {"cell": {"a": 2.887, "c": 11.433}, "sites": [["Co", "1a", 0, 0, 0], ["Co", "2g", 0, 0, 0.2428], ["Ru", "1b", 0, 0, 0.5], ["Al", "2h", 0.5, 0.5, 0.1227], ["Al", "2h", 0.5, 0.5, 0.3679]], "relaxed_in": "r²SCAN", "starting_structure": "a calculated one from the Alexandria database"}, "ground_state": {"method": "r²SCAN", "program": "dft", "energy_above_hull_meV_per_atom": 16, "magnetic_order": "antiferromagnetic"}, "notes_on_the_results": {"notes": ["In the calculated order, spins are opposed in all of the Co1–Co2 pairs at 2.78 Å and in half of the Co1–Co1 pairs at 2.89 Å. An element's sites are numbered as they come in the structure. The real crystal's pattern can be another.", "Spin–orbit coupling is added to the collinear state by second variation. In r²SCAN the spin moments within atomic spheres are Co1 ±0.72, Co2 ±0.63, Ru ±0.04 μB.", "The easiest direction is a. Spins along b cost 0.0342 meV per magnetic atom more, and along c, the hardest, 0.0348. The barrier between the first two is K = 0.172 MJ/m³, to within about 0.009 from the k-points and how they are summed. The order has less symmetry than the crystal, and this is for the domain whose spins are reversed by the shortest step along b and kept by that along a.", "In meV per magnetic atom, the energy along b less that along a is made of +0.0311 from spin–orbit coupling in second variation with smearing, +0.0001 from removing the smearing and +0.0029 from the dipolar fields between the atoms (without a sample's shape). Half the change in each element's spin–orbit energy is Co +0.0388, Ru −0.0075, Al +0.0002. That splits what two elements cause together equally between them, and would add up to the first part if second order were exact.", "Orbital moments are means over a site's atoms, projected on orthogonalised (Löwdin) atomic orbitals, in second variation, and positive where parallel to the atom's spin.", "The dipolar part is summed over the spin density of the run without spin–orbit coupling. It leaves out each atom's field on itself, taking an atom to be all the points that lie nearest to it. With touching spheres as the atoms, it would be +0.0022 meV per magnetic atom, in place of +0.0029.", "In its projected form, r²SCAN sees the spin density only along the direction that is being tested, so a tilt of the spins away from that direction has no exchange field.", "The finest k-mesh has 1,600 points. The directions' energies are summed on it by tetrahedra, which have no smearing but converge more slowly with the k-mesh. The density, the spin and orbital moments and the elements' shares have a Gaussian smearing of 0.1 eV. The PAW data and the cutoff, of 561 eV, are the defaults of the DFT code.", "The remaining notes are on the crystal's structure and ground state.", "In its magnetic order, a distortion strains the crystal by up to 0.9%, which is averaged out in the structure that is given."]}, "run_times": {"this_property": ["r²SCAN single point (16 atoms, 200 k-points, spin-polarised): 22 s on 4 vCPUs (Intel Xeon).", "NumPy and SciPy, dipolar sum over the spin density: 6 s on 4 vCPUs (Intel Xeon).", "r²SCAN single point with force-theorem magnetic anisotropy, continued from the converged state (16 atoms, 200 k-points, 1,600-point k-mesh for the non-self-consistent bands, spin-polarised): 6.7 min on 4 vCPUs (Intel Xeon).", "Together these used 29 vCPU-minutes."]}}